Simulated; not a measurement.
{"formula": "ScNiIr2", "space_group": "P4/mmm", "property": "plasma frequency and Fermi velocity", "method": {"name": "r²SCAN", "program": "The DFT code and BoltzTraP2 26.3.1", "known_error": "In our tests on 28 metals, its plasma frequencies missed the measured ones by 13% in the median and were mostly too high, most of all in the magnets Fe and FeSn, at 1.7 and 2.6 times the measured."}, "notes": ["BoltzTraP2 interpolated the bands from 320 irreducible k-points. The sums over the Fermi surface are at 300 K, without spin–orbit coupling. The plasma frequency is Drude's, unscreened. All electrons are taken to have one mean free path λ, which isn't calculated. Correlations that make electrons heavier are left out."], "structure": {"cell": {"a": 3.883, "c": 3.77}, "sites": [["Sc", "1a", 0, 0, 0], ["Ni", "1c", 0.5, 0.5, 0], ["Ir", "2e", 0, 0.5, 0.5]], "relaxed_in": "r²SCAN", "starting_structure": "a calculated one from the Alexandria database"}, "values": {"plasma_frequency_eV": 5.98, "rms_fermi_velocity_1e5_m_per_s": 5.08, "resistivity_times_mean_free_path_1e-16_ohm_m2": 7.48, "lowest_plasma_frequency_eV": 5.08, "highest_plasma_frequency_eV": 6.39, "resistivity_times_mean_free_path_along_best_axis_1e-16_ohm_m2": 6.67, "resistivity_times_mean_free_path_along_worst_axis_1e-16_ohm_m2": 9.91}, "ground_state": {"method": "r²SCAN", "program": "dft", "energy_above_hull_meV_per_atom": 72, "magnetic_order": "none"}, "notes_on_the_results": {"notes": ["The plasma frequency is 6.39 eV in the ab plane and 5.08 along c, with a root mean square of 5.98. On their own k-mesh, these sums have 0.75 states per eV and atom at the Fermi level.", "The resistivity times λ is 6.67 × 10⁻¹⁶ Ω m² in the ab plane and 9.91 along c, with a harmonic mean of 7.48."]}, "run_times": {"this_property": ["r²SCAN single point with band energies, 3 runs (4 atoms, 700 k-points): from 9 s to 11 s (both of those: bands at 320 k-points) on 4 vCPUs, summing to 30 s.", "BoltzTraP2, band interpolation and Boltzmann transport, 2 runs (4 atoms, 6 bands): 9 s (135 irreducible k-points) and 11 s (320 irreducible k-points) on 4 vCPUs (AMD EPYC).", "Together these used 3.3 vCPU-minutes."]}}